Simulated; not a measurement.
{"formula": "CaO", "space_group": "Fm-3m", "property": "the elastic constants, and the bulk, shear and Young's moduli", "method": {"name": "small strains, starting from the crystal as relaxed in r²SCAN", "program": "VASP 6.6.1", "run_in": "r²SCAN", "as_run": ["VASP strained the relaxed crystal, in r²SCAN."], "in_general": "The cell is strained slightly along each independent direction, its atoms are relaxed, and the elastic constants are read from the stresses, in the ground state's own method and magnetic order. The moduli are Hill's means for a dense polycrystal at 0 K. They say how a perfect crystal gives at first, and nothing of when it yields or breaks. Our DFT code, VASP or ABINIT gives the forces and stresses, and our own scripts fit the constants to them. Outside our DFT code they also relax the atoms, and they correct VASP's stress for its cutoff."}, "notes": ["VASP strained the relaxed crystal, in r²SCAN."], "structure": {"cell": {"a": 4.792}, "sites": [["Ca", "4a", 0, 0, 0], ["O", "4b", 0.5, 0.5, 0.5]], "relaxed_in": "r²SCAN", "starting_structure": "a measured one from the Crystallography Open Database"}, "values": {"bulk_modulus_in_GPa": 117, "shear_modulus_in_GPa": 82, "Young's_modulus_in_GPa": 199}, "notes_on_the_results": {"notes": ["Elastic constants in GPa (atoms relaxed under strains of about 1%): C₁₁ = 231, C₁₂ = 59.5, C₄₄ = 79.7.", "A polycrystal, by Hill's mean: bulk modulus 117 GPa, shear modulus 82.0 GPa, Young's modulus 199 GPa, Poisson's ratio 0.22."]}, "run_times": {"this_calculation": ["The learned potential PET-OMat, finite-difference Hessian to precondition DFT's relaxation, 2 runs (2 atoms): 1 s each on 4 vCPUs (AMD EPYC).", "VASP, r²SCAN relaxation in a fixed cell for the elastic constants, 2 runs (2 atoms, 9×9×9 k-mesh, 1 step): 19 s each on 4 vCPUs (AMD EPYC).", "Together these used 2.7 vCPU-minutes."]}}